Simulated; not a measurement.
{"formula": "Cs2EuSnCl6", "space_group": "Fm-3m", "property": "refractive index and optical absorption", "method": {"name": "r²SCAN+rVV10 by independent particles, moved to HSE06's gap, without excitons, local fields, phonons or spin–orbit coupling", "program": "dft", "known_error": "We have no test on magnets, and in our tests on 54 other crystals with direct gaps over 1.2 eV, it missed the refractive index measured below the gap by 3% on average."}, "notes": ["The onsets share the error of HSE06's gap. In our tests on three rock-salt chalcogenides of divalent europium, HSE06's gap was 1 to 1.5 eV narrower than the measured one, and we have no test on its other compounds.", "The remaining notes are on the crystal's structure and ground state.", "r²SCAN can make the volume of a compound of divalent Eu 5% too small.", "r²SCAN puts europium's filled 4f states too high, so the real gap may be much wider than r²SCAN's.", "With spin–orbit coupling a gap in r²SCAN+rVV10 is usually too narrow, so it needn't be nearer the real one than the gap without.", "r²SCAN+rVV10 can choose the wrong magnetic order, or give one to a crystal that really has none."], "caution": "Some of these results are doubtful; see the notes after them.", "structure": {"cell": {"a": 11.136}, "sites": [["Cs", "8c", 0.25, 0.25, 0.25], ["Eu", "4a", 0, 0, 0], ["Sn", "4b", 0.5, 0.5, 0.5], ["Cl", "24e", 0.2501, 0, 0]], "relaxed_in": "r²SCAN+rVV10", "starting_structure": "a calculated one from the Alexandria database"}, "values": {"refractive_index_at_long_wavelengths": 1.76, "electronic_permittivity": 3.11, "refractive_index_at_589_nm": 1.83, "abbe_number": 9.9, "onset_of_direct_absorption_at_1_per_μm_eV": 2.86, "onset_above_band_gap_eV": 0.03, "onset_of_direct_absorption_at_10_per_μm_eV": 3.01, "direct_absorption_at_589_nm_per_μm": 0, "efficiency_of_an_ideal_solar_cell_0.5_μm_thick_by_direct_absorption_percent": 6.2}, "ground_state": {"method": "r²SCAN+rVV10", "program": "dft", "energy_above_hull_meV_per_atom": 48, "magnetic_order": "ferromagnetic"}, "notes_on_the_results": {"notes": ["Every transition is moved up by 1.84 eV, which makes the least direct gap 2.84 eV, as in HSE06. That is also its band gap.", "The transition across r²SCAN+rVV10's least direct gap, at L, is weak: its Kane energy 2|p|²/m is 0.21 eV, as a mean over polarisations. That is summed over the 3 transitions within about 0.03 eV of the lowest. The first transition at that point whose mean Kane energy is 1 eV or more lies 2.76 eV higher.", "Up to 10 eV, the mean ε₂, smoothed by 0.1 eV, has peaks of 1.7 at 3.3 eV, 0.42 at 4.5 eV, 3.8 at 6.3 eV and 4.2 at 8.8 eV.", "Sunlight (AM1.5G) offers 2.8 mA/cm² above the band gap of 2.84 eV, of which a film 500 nm thick on a mirror, with no reflection at its front, absorbs 2.6. With only the radiative loss of a perfect absorber with that gap, a film's efficiency would be 6.2%. That is as uncertain as the absorption near the edge.", "The shift exceeds the gap that it corrects, so the strength of the absorption near the edge is uncertain. Where that absorption is strong, the index is uncertain too, even at long wavelengths. In a magnet one shift for all transitions is crude, and those within an ion's own shell, which colour many such crystals, are missing. r²SCAN+rVV10 misplaces the f levels of Eu, so the transitions from or to them are unreliable.", "Spin–orbit coupling, which is left out, narrows the band gap by an estimated 0.37 eV, and may move the onsets by as much. The Abbe number would be lower, with the edge so near to blue light. A solar cell's efficiency could be far from this one.", "The remaining notes are on the crystal's structure and ground state.", "The spins lie 7.9 Å or more apart and hardly couple, so they would be paramagnetic at all but the lowest temperatures."]}, "run_times": {"this_property": ["HSE06 single point with band energies (10 atoms, 3×3×3 k-mesh, bands at 3 k-points, spin-polarised): 19 s on 16 vCPUs (AMD EPYC).", "r²SCAN+rVV10 single point with independent-particle optics (10 atoms, 128 k-points, 121 bands, k·p interpolation between the k-points, spin-polarised): 1.8 min on 4 vCPUs (Intel Xeon).", "r²SCAN+rVV10 single point with independent-particle optics (10 atoms, 128 k-points, 1 k-point for the optics, 30 empty bands, spin-polarised): 3.2 min on 4 vCPUs (Intel Xeon).", "Together these used 25 vCPU-minutes."]}}